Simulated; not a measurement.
{"formula": "Nd2O2Se", "space_group": "P-3m1", "property": "Bader charges", "method": {"name": "r²SCAN, with Bader's analysis of the density", "program": "our DFT code", "known_error": "In our tests on ten compounds of lanthanides with 4f in the core, our DFT code's charge on the lanthanide was 0.03 to 0.08 e higher than VASP's, and no other element's differed by more."}, "notes": ["A Bader charge is not an oxidation state: in a salt it's usually smaller, and in an alloy it also counts how the atoms share the space.", "Our own script averages the atoms' charges, and gives any maximum of the density on a bond between two like atoms of a non-metal or metalloid to those atoms.", "The remaining notes are on the crystal's structure and ground state.", "Nd is calculated as trivalent, with its 4f electrons held in the core, so their moment and levels are left out. Its PAW file is pslibrary's, regenerated with an added f projector that was set by agreement with VASP.", "The gap in r²SCAN is usually too narrow, but the 4f levels that are left out, above all Pr's and Tb's, can really lie inside a wide gap, and make the real one narrower still."], "caution": "The crystal's structure or ground state is in some doubt; see the notes after the results.", "structure": {"cell": {"a": 4.005, "c": 7.042}, "sites": [["Nd", "2d", "1/3", "2/3", 0.2885], ["O", "2d", "1/3", "2/3", 0.6255], ["Se", "1a", 0, 0, 0]], "relaxed_in": "r²SCAN", "starting_structure": "a measured one from the Crystallography Open Database"}, "values": {"mean_charges_e": {"Nd": 2.09, "O": -1.41, "Se": -1.35}, "mean_basin_volumes_Å3": {"Nd": 17.8, "O": 15.3, "Se": 31.8}}, "ground_state": {"method": "r²SCAN", "program": "our DFT code", "energy_above_hull_meV_per_atom": 0, "magnetic_order_without_4f_moments": "none"}, "notes_on_the_results": {"notes": ["The remaining notes are on the crystal's structure and ground state.", "Learned potentials relaxed some other structures of this formula and put them higher, and DFT didn't calculate them, so one may still be lower."]}, "run_times": {"this_property": ["Our DFT code, r²SCAN single point with Bader charges (5 atoms, 450 k-points): 10 s on 4 vCPUs (AMD EPYC)."]}}